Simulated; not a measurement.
{"fragment": "SiH3N(CH3)2", "formula": "SiC2H9N", "face": "NiSi(010)", "about": "Part of a network of reactions for the thermal atomic layer deposition of NiSi on itself. The slab was cut from the crystal at rev-vdW-DF2's lattice (a = 5.156, b = 3.364, c = 5.600 Å), and is 6.7 Å thick, with its lowest 40% of atoms held and Ni and Si outermost. In rev-vdW-DF2 its surface energy is 16% above that of the lowest face that was tried, (111), at chemical potentials midway between those of the film's equilibria with its two neighbouring solids. In rev-vdW-DF2's tests of this slab with Cl, CO and an adatom, a finer k-mesh than the energies' moved an energy of adsorption by up to 0.01 eV (0.9%), a wider cell (where the site was the same) by 0.05 eV (3.9%), and more held layers by 0.03 eV (2.3%), where the percentages are of those energies' mean size. Large adsorbates in the wide cell also shift the top atoms sideways, by up to 0.5 Å, which those tests don't cover. ", "method": "Plane-wave PAW DFT. rev-vdW-DF2 made the structures and vibrations, from starts that learned potentials proposed, and r²SCAN+rVV10, optB88-vdW and RPBE are single points on those structures. optB88-vdW is close kin to rev-vdW-DF2, so their agreement shows little, and RPBE has no dispersion, so it binds large fragments too weakly. A star marks what is adsorbed. Each fragment is alone in its cell on a clean face, where a film that grows is crowded and rough. Energies are electronic, with no zero-point energy unless they say so. The slab is Ni40Si40, with its lowest 32 atoms held, in a cell of 1.16 nm² by 22.5 Å, with a dipole correction. Its k-mesh is 2×2 shifted for structures and 3×3 shifted for energies, which are extrapolated from a Gaussian smearing of 0.2 eV. Each energy had a search for lower electronic states. rev-vdW-DF2's also tested for a magnet, and the other methods have spin only where it found one. Free molecules and solids were relaxed in rev-vdW-DF2 too, in cells and meshes of their own, and each method has one cutoff for them and the slab. Atoms count as bonded within 1.22 times the sum of their covalent radii plus 0.1 Å, and hollows of different stacking aren't told apart. Wavenumbers are with the slab held still, so by the reduced mass the stretch of a bond to one of its atoms is too low, by up to about half where that atom is much the lighter.", "search": "The learned potential PET-MAD relaxed 112 starts, which were made by bringing the free molecule down onto the face, and as that could put its centre on the slab, 48 more that were docked. It then tried 64 changes to the lowest. Another learned potential relaxed 144 more starts. DFT relaxed 5 of the proposed structures.", "known_errors": ["Against 9 binding energies of H, O and small molecules on Ru, Rh and Ir, derived from measurements, the mean absolute error was 0.33 eV (29% of the mean size) in rev-vdW-DF2, 0.49 (43%) in r²SCAN+rVV10, 0.33 (29%) in optB88-vdW and 0.29 (25%) in RPBE. In rev-vdW-DF2, all of them were too strong. RPBE's error is mostly that of NH₃ and two alkanes, which it binds too weakly or not at all. In rev-vdW-DF2, 7 differences between them of over 0.2 eV (0.61 on average) were 25% off, and 100% had the right sign. So rev-vdW-DF2 missed our pass mark (0.2 eV and 25%, with differences under 50% off and 85% right in sign). Trends between faces are barely tested. No measured case had a halogen, a precursor or a large ligand, or was on Mo or a compound.", "A random 75 early fragments were searched again, about three times as hard and from another seed. In rev-vdW-DF2 that found a state over 0.1 eV lower (3% of a mean formation energy) in 6 of them, by at most 0.8 eV. The larger ones among them had had about 50 to 65 starts on PET-MAD, where later ones have 112."], "first_starts_that_became_something_else_on_PET-MAD": {"SiH2N(CH3)2* + H*": 10}, "adsorption_energy_eV": {"reaction": "SiH3N(CH3)2(g) → SiH3N(CH3)2*", "rev-vdW-DF2": -1.71, "r²SCAN+rVV10": -2.05, "optB88-vdW": -1.55, "RPBE": -0.4, "range": "1.65 eV, 116% of their mean size (0.50 eV without RPBE)", "signs": "agree"}, "formation_energy_eV": {"reaction": "2 CH4(g) + NH3(g) + SiH4(g) → SiH3N(CH3)2* + 3 H2(g)", "rev-vdW-DF2": -0.09, "r²SCAN+rVV10": -0.19, "optB88-vdW": 0.02, "RPBE": 1.73, "range": "1.92 eV, 378% of their mean size (0.21 eV without RPBE)", "signs": "differ, but only by RPBE's"}, "desorption": {"about": "Whole, by detailed balance with an ideal gas, assuming that every collision sticks with no barrier, on 15 sites a nm². It may react sooner. The adsorbate's atoms vibrate harmonically on a rigid slab, with imaginary modes and those under 50 cm⁻¹ raised to that, which understates the entropy of what is loosely bound.", "°C": [200, 300, 400], "rev-vdW-DF2_zero_point_change_on_adsorbing_eV": -0.0, "free_energy_of_adsorption_at_10_Pa_eV": {"rev-vdW-DF2": [-0.27, 0.03, 0.33], "r²SCAN+rVV10": [-0.6, -0.3, 0.0], "optB88-vdW": [-0.11, 0.19, 0.49]}, "log10_rate_constant_per_s": {"rev-vdW-DF2": [1.1, 4.2, 6.4], "r²SCAN+rVV10": [-2.5, 1.3, 3.9], "optB88-vdW": [2.8, 5.6, 7.6], "range": [5.3, 4.3, 3.7]}, "unbound_at_this_structure_or_too_weakly_bound_for_a_rate_in": ["RPBE"]}, "in_rev-vdW-DF2": {"bonded": "N to 1 Si; Si to 2 Ni and 1 Si; H to 1 Ni (×2)", "bonds_to_the_slab_Å": {"N5–Si(s)": [1.91], "Si10–Si(s)": [2.38], "Si10–Ni(s)": [2.47, 2.48], "H12–Ni(s)": [1.57], "H13–Ni(s)": [1.63]}, "own_bonds_Å": {"C1–N5": 1.48, "N5–C6": 1.49, "N5–Si10": 2.04, "Si10–H11": 1.5, "Si10–H12": 1.86, "Si10–H13": 1.65}, "bader_charge_e": -0.5, "bader_charges_e": {"C1": 0.28, "N5": -1.45, "C6": 0.26, "Si10": 1.81}, "work_function_eV": {"clean": 5.01, "with_it": 4.3}, "d_band_centre_of_the_bonded_atoms_when_clean_eV": -1.77, "largest_move_of_a_slab_atom_Å": 0.2, "wavenumbers_cm-1": "110 135 160 202 203 234 252 267 316 337 419 480 515 562 668 708 854 867 998 1066 1084 1136 1185 1319 1374 1402 1407 1412 1421 1431 1438 1602 2098 2909 2918 2979 2990 2991 2996", "poses_and_their_eV_above_it_on_the_structures_mesh": [["N to 1 Si; Si to 2 Ni and 1 Si; H to 1 Ni (×2)", 0.0], ["N to 1 Si; Si to 1 Ni; H to 1 Ni", 0.26], ["N to 1 Si; Si to 1 Ni and 2 Si; H to 1 Ni; H to 1 Si", 0.39]], "structure_Å": "C1 0.00 0.00 2.56; H2 -0.43 0.16 3.57; H3 -0.58 -0.79 2.06; H4 1.04 -0.34 2.66; N5 -0.06 1.27 1.80; C6 0.73 2.28 2.56; H7 1.78 1.97 2.64; H8 0.30 2.39 3.57; H9 0.68 3.26 2.05; Si10 -1.96 2.00 1.62; H11 -2.05 2.32 3.09; H12 -3.64 2.80 1.63; H13 -2.54 0.46 1.68; Si(s) 0.65 1.18 0.03; Si(s) -1.42 3.71 0.06; Ni(s) -3.69 2.84 0.06; Ni(s) -2.91 0.30 0.10"}, "doubts": ["Some of these results are doubtful; see the notes after them."], "notes_on_the_results": {"doubts": ["In DFT 1 of its 5 starts didn't stay whole, and the lowest of those became SiH2N(CH3)2* + H*, so this minimum may be a high and short-lived one, whose energy is no guide to how strongly the face binds it."]}, "run_times": ["a search for a fragment's poses with the learned potential PET-MAD (93 atoms): 913 s on 16 vCPUs (Intel Xeon).", "relaxations with a learned potential, and not DFT (93 atoms): 36 s on one shared H100.", "rev-vdW-DF2 relaxation of a slab, 6 runs (80 to 93 atoms): 40 to 610 s each on 16 vCPUs (AMD EPYC, Intel Xeon).", "rev-vdW-DF2 single point on a slab, with a search for lower electronic states, 3 runs (80 to 93 atoms): 25 to 489 s each on 16 vCPUs (AMD EPYC, Intel Xeon).", "r²SCAN+rVV10 single point on a slab, with a search for lower electronic states, 2 runs (80 to 93 atoms): 145 to 243 s each on 16 vCPUs (AMD EPYC, Intel Xeon).", "optB88-vdW single point on a slab, with a search for lower electronic states, 2 runs (80 to 93 atoms): 48 to 56 s each on 16 vCPUs (AMD EPYC, Intel Xeon).", "RPBE single point on a slab, with a search for lower electronic states, 2 runs (80 to 93 atoms): 28 to 34 s each on 16 vCPUs (AMD EPYC).", "rev-vdW-DF2 force constants of an adsorbate by finite differences in the DFT code, 3 runs (93 atoms): 426 to 669 s each on 16 vCPUs (AMD EPYC, Intel Xeon)."]}